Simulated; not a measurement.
{"formula": "LaRh4Cu", "space_group": "P-6m2", "property": "electric field gradients and quadrupole couplings", "method": {"name": "r²SCAN", "program": "dft", "known_error": "In our tests on 74 crystals, 83 quadrupole couplings of various elements lay typically 10% from the measured ones, and within 25% four times in five, though small ones can be far off."}, "notes": ["The gradients are for atoms at rest. Vzz is the tensor's principal value of largest size. A coupling is the size of eQVzz/h, for the isotope's tabulated quadrupole moment Q (Stone, IAEA, INDC(NDS)-0833, 2021). A site's number counts its element's sites in the structure's order."], "caution": "Some of these results are doubtful; see the notes after them.", "values": {"sites": {"La": {"Vzz_1e21_V_per_m2": 6.77, "asymmetry": 0.0, "isotope": "139La", "quadrupole_coupling_size_MHz": 33.7, "highest_NQR_line_MHz": 7.22}, "Rh1": {"Vzz_1e21_V_per_m2": -2.44, "asymmetry": 0.0}, "Rh2": {"Vzz_1e21_V_per_m2": -2.06, "asymmetry": 0.51}, "Cu": {"Vzz_1e21_V_per_m2": -3.32, "asymmetry": 0.0, "Vzz_axis": "along c", "isotope": "63Cu", "quadrupole_coupling_size_MHz": 17.7, "highest_NQR_line_MHz": 8.83}}}, "structure": {"cell": {"a": 5.278, "c": 4.207}, "sites": [["La", "1a", 0, 0, 0], ["Rh", "1c", "1/3", "2/3", 0], ["Rh", "3k", 0.501, 0.499, 0.5], ["Cu", "1e", "2/3", "1/3", 0]], "relaxed_in": "r²SCAN", "starting_structure": "a guess, made by putting other elements into another crystal's structure, and relaxing or resizing it with learned potentials"}, "ground_state": {"method": "r²SCAN", "program": "dft", "energy_above_hull_meV_per_atom": 0, "magnetic_order": "none"}, "notes_on_the_results": {"notes": ["By Löwdin's projections, Cu's d orbitals hold 9.69 electrons, and dxy + dx²−y² − (dxz + dyz)/2 − dz² is +0.06, with z along the axis of Vzz. These counts move charge from anions to cations, so they compare only between sites with like neighbours, and to about 0.03 electron. A positive imbalance makes Vzz more positive, but uneven p orbitals, which aren't counted, often outweigh it.", "At La, Rh1 and Rh2, a coarser mesh of k-points may change the gradient by up to a quarter, or by 0.04 × 10²¹ V/m² where it is small."]}, "run_times": {"this_property": ["r²SCAN single point with electric field gradients (6 atoms, 5,120 k-points): 21 s on 16 vCPUs (AMD EPYC).", "r²SCAN single point with electric field gradients (6 atoms, 2,160 k-points): 43 s on 4 vCPUs (AMD EPYC).", "r²SCAN single point (6 atoms, 1,200 k-points): 43 s on 4 vCPUs (AMD EPYC).", "Together these used 11 vCPU-minutes."]}}